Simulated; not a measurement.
{"formula": "Rb2Hg2SnTe4", "space_group": "C2/m", "property": "point defect", "of": {"defect": "In on Sn's site"}, "method": {"name": "r²SCAN+rVV10 supercell at one k-point, searched from several starting structures in PBEsol, corrected for its size, and set against HSE06's band edges", "program": "VASP 6.6.1, with our DFT code for the band edges and the permittivity, and pydefect 0.10.1 for the correction"}, "notes": ["Charges from +1 to −1 were calculated, in a supercell of 54 atoms whose images lie 12.1 Å apart. There, at one mean-value k-point, away from Γ, VASP relaxed nine defect structures with PBEsol, and then, with r²SCAN+rVV10, the best at each charge that the defect held. A relaxation stops, often at its first step in the second functional, once it is predicted to gain under 4 meV more in the first or 8 meV in the second, and that gain is counted. One that runs out of steps may have up to 50 meV left. The size correction (after Kumagai and Oba) uses a static permittivity of 11 to 76 by axis.", "Only the nearest neighbours are listed, so longer bonds may be left out."], "caution": "Some of these results are doubtful; see the notes after them.", "structure": {"cell": {"a": 17.044, "b": 4.646, "c": 8.559, "beta": 109.46}, "sites": [["Rb", "4i", 0.1297, 0, 0.5712], ["Hg", "4i", 0.334, 0, 0.0225], ["Sn", "2a", 0, 0, 0], ["Te", "4i", 0.2006, 0, 0.1894], ["Te", "4i", 0.4922, 0, 0.2533]], "relaxed_in": "r²SCAN+rVV10", "starting_structure": "a calculated one from the Alexandria database"}, "values": {"host_band_gap_eV": 0.75, "stable_charges": [1], "further_charges_may_be_stable": true, "transition_levels": [], "formation_energy_with_fermi_level_at_valence_band_top_eV": {"+1": 0.26}, "formation_energy_with_fermi_level_in_mid_gap_eV": 0.63, "growth_for_these_energies": {"favours_the_defect": "most", "chemical_potentials_from_elements_at_0_K_eV": {"In": -0.88, "Sn": -0.23}, "in_equilibrium_with": ["the phases into which the crystal would decompose, in its place", "elemental Hg", "solid Rb₂HgSnTe₄ from the Materials Project", "solid Rb₂Hg₃Te₄ from the Materials Project", "solid RbInTe₂ from the Materials Project"]}}, "ground_state": {"method": "r²SCAN+rVV10", "program": "our DFT code", "energy_above_hull_meV_per_atom": 28, "magnetic_order": "none"}, "notes_on_the_results": {"notes": ["Aligned by the mean electrostatic potential, HSE06's valence-band top lies 0.16 eV below r²SCAN+rVV10's, and its conduction-band bottom 0.25 eV above r²SCAN+rVV10's, whose gap is 0.34 eV with the supercell's settings. These values leave out spin–orbit coupling, which hardly changes the ground state's gap. Unless it is said below, a deep level stays put while those edges move, so its depth changes by that edge's shift.", "At a charge of −1, it has 6 Te at 3.24 Å and 4 Hg at 3.73 Å, where Sn had 6 Te at 3.21 to 3.26 Å and 4 Hg at 3.71 Å. At a charge of +1, it has 6 Te at 2.99 to 3.23 Å and 4 Hg at 3.79 Å, where Sn had 6 Te at 3.21 to 3.26 Å and 4 Hg at 3.71 Å.", "These energies put the crystal 28 meV per atom above its competing phases of other formulas, which is within the functional's error, so it is taken as level with them, which narrows the chemical potentials' range or fixes them.", "At a charge of −1, but for the move of the conduction-band bottom to HSE06's, electrons are bound hardly more deeply than in the perfect crystal, if at all, and may lie on the host. So that charge isn't counted. Whether a charge more negative than +1 is stable isn't known, since that turns on an energy that this method can't give.", "These numbers aren't settled, and are only for information. With the Fermi level at the valence-band top, the formation energy came out at 1.29 eV at a charge of −1. Counted from the valence-band top, the runs put the level (+1/−1) at 0.52 eV.", "The remaining notes are on the crystal's structure and ground state.", "In r²SCAN+rVV10, a gap as narrow as this crystal's is often half the real one, or less."], "on_the_method": {"known_error": "Twenty donors' levels were 0.15 eV from measured ones on average, but the seven deeper than 0.1 eV were 0.4 off and the worst 1.4; formation energies were 0.5 eV off for Schottky and Frenkel pairs, nearly all in halides, and a like calculation of neutral oxygen vacancies was 0.8 eV off."}}, "run_times": {"this_property": ["Our DFT code, r²SCAN single point, 2 runs (9 atoms): 14 s (36 k-points) and 34 s (135 k-points) on 4 vCPUs (Intel Xeon).", "Our DFT code, r²SCAN single point with band energies, 2 runs (9 atoms, 80 k-points): 13 s (bands at 63 k-points) and 17 s (bands at 142 k-points) on 16 vCPUs (Intel Xeon).", "Our DFT code, r²SCAN single point with band energies, 2 runs (9 atoms, 80 k-points): 36 s (bands at 4 k-points) and 46 s (bands at 30 k-points) on 4 vCPUs (Intel Xeon).", "Our DFT code, HSE06 single point with band energies (9 atoms, 72 k-points, bands at 7 k-points): 3.4 min on 32 vCPUs (Intel Xeon).", "Our DFT code, r²SCAN DFPT Γ-point phonons, permittivity and Born charges with their ground state (9 atoms, 80 k-points, 640-point k-mesh for the density and further k-points of its own for the field's response): 5.3 min on 16 vCPUs (Intel Xeon).", "Our DFT code, r²SCAN DFPT Γ-point phonons with their ground state (9 atoms, 288 k-points): 3.2 min on 16 vCPUs (Intel Xeon).", "pydefect, finite-size charge corrections, 8 runs: 2 to 3 s each on 4 vCPUs (AMD EPYC), summing to 17 s.", "Its runs, timed or not, include those on the perfect crystal, and any on an element, but not those behind its hull of competing phases."]}}